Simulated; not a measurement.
{"formula": "Mg2Au3In", "space_group": "P4/mmm", "property": "relaxed structure and formation energy", "method": {"name": "r²SCAN", "program": "dft", "known_error": "On alloys and other crystals with few anions or none in our tests, it missed measured formation enthalpies by 0.05 eV per atom and volumes by 1.5% on average. Its competing phases and elements may have used any of our builds. Put on one zero, their energies agreed within 0.13 meV per atom in nine of ten, but about one magnetic run in fifty ended in another state."}, "notes": ["A learned potential took the relaxation's first steps, and DFT finished it. No distortion of lower symmetry was looked for, except any that an order of spins or orbitals brings, so the crystal may be unstable against one.", "The values with spin–orbit coupling rest on a further run, with no atom moved. All the others leave it out.", "The hull is built from a list of measured and predicted phases of these elements, in the same method. Most of those were relaxed by a learned potential and then loosely by DFT, which in a few left the potential's cell as it was.", "In our tests the cohesive energies of 22 transition metals missed by 0.4 eV per atom on average, and a compound carries its elements' errors in proportion.", "The states at the Fermi level are averaged over about 0.1 eV.", "A label such as Au1 counts that element's sites, in the structure's order.", "The formation energy is relative to hcp Mg, fcc Au and tetragonal In.", "Our list of phases has no other structure of this formula, so none was compared."], "structure": {"cell": {"a": 3.347, "c": 9.86}, "sites": [["Mg", "2g", 0, 0, 0.16], ["Au", "1c", 0.5, 0.5, 0], ["Au", "2h", 0.5, 0.5, 0.3138], ["In", "1b", 0, 0, 0.5]], "relaxed_in": "r²SCAN", "before_relaxation": {"source": "a calculated one from the Alexandria database", "space_group": "P4/mmm", "cell": {"a": 3.34, "c": 10.218}, "sites": [["Mg", "2g", 0, 0, 0.1591], ["Au", "1c", 0.5, 0.5, 0], ["Au", "2h", 0.5, 0.5, 0.311], ["In", "1b", 0, 0, 0.5]]}}, "values": {"formation_energy_eV_per_atom": -0.465, "energy_above_hull_meV_per_atom": 38, "cohesive_energy_eV_per_atom": 3.15, "band_gap_eV": 0.0, "states_at_fermi_level_per_eV_per_atom": 0.27, "unenhanced_sommerfeld_coefficient_mJ_per_K2_per_mol_of_atoms": 0.64, "density_g_per_cm3": 11.34, "volume_Å3_per_atom": 18.41, "magnetic_order": "none", "formation_energy_with_spin_orbit_eV_per_atom": -0.465, "band_gap_with_spin_orbit_eV": 0.0, "states_at_fermi_level_with_spin_orbit_per_eV_per_atom": 0.27, "dimensions_of_bonding": 3, "is_polar": false, "nearest_neighbours_Å": {"Mg–Au": 2.81, "Au–In": 3.0}, "neighbours": {"Mg": "8 Au (4 at 2.81 and 4 at 2.84 Å), 5 Mg (1 at 3.15 and 4 at 3.35 Å) and 1 In at 3.35 Å", "Au1": "8 Mg at 2.84 Å and 6 Au (2 at 3.09 and 4 at 3.35 Å)", "Au2": "4 Mg at 2.81 Å, 4 In at 3.00 Å and 5 Au (1 at 3.09 and 4 at 3.35 Å)", "In": "8 Au at 3.00 Å, 4 In at 3.35 Å and 2 Mg at 3.35 Å"}, "lowest_mixture_of_other_formulas": [{"formula": "Mg2Au3", "space_group": "I4/mmm", "share_of_atoms": 0.417, "formation_energy_eV_per_atom": -0.533, "structure_is_from": "Alexandria"}, {"formula": "MgAu", "space_group": "Pm-3m", "share_of_atoms": 0.333, "formation_energy_eV_per_atom": -0.61, "structure_is_from": "the Materials Project"}, {"formula": "AuIn2", "space_group": "Fm-3m", "share_of_atoms": 0.25, "formation_energy_eV_per_atom": -0.312, "structure_is_from": "the Materials Project"}], "energy_above_that_mixture_meV_per_atom": 38}, "notes_on_the_results": {"notes": ["The relaxed crystal is itself among the listed phases, one from Alexandria.", "No lower state came from starting with parallel spins."]}, "run_times": {"relaxation_and_ground_state": ["The learned potential PET-MAD, first guess at the structure, which DFT may not use (6 atoms): 16 s on 4 vCPUs (AMD EPYC).", "r²SCAN single point, 5 runs (6 atoms): from 5 s (288 k-points, light settings) to 10 s (768 k-points) on 4 vCPUs (AMD EPYC), summing to 41 s.", "r²SCAN relaxation (6 atoms, 324 k-points, 5 steps): 11 s on 4 vCPUs (AMD EPYC).", "r²SCAN single point with band energies (6 atoms, 392 k-points, bands at 205 k-points): 15 s on 4 vCPUs (AMD EPYC).", "r²SCAN single point with density of states (6 atoms, 144 k-points, 1,152-point k-mesh for the density of states): 11 s on 4 vCPUs (AMD EPYC).", "r²SCAN+SOC single point with density of states (6 atoms, 144 k-points, 1,152-point k-mesh for the density of states): 11 s on 16 vCPUs (AMD EPYC).", "Together these used 9.2 vCPU-minutes."]}}